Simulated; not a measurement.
{"formula": "KMoF6", "space_group": "Immm", "property": "magnetic ordering temperature, exchange couplings and magnons", "method": {"name": "r²SCAN+U (U = 2.7 eV on Mo) fit to collinear orders' energies, with a classical Monte Carlo", "program": "The DFT code and UppASD 6.0.2", "known_error": "On oxides and fluorides with a U it was mostly too low, and came within a quarter of the measured ordering temperature for 7 of 9 in our first test but only 1 of 11 in a second, where it gave 0.1 to 2 times the measured one, and it was far too high for a ferromagnetic iodide."}, "notes": ["These values belong to the calculated collinear order, which may well not be the real one, and another order would have others.", "The couplings are from the energies of collinear orders, with the relaxed crystal held. 16 runs were made, in cells of up to 32 atoms. The k-meshes have 12 to 30 points.", "The remaining notes are on the crystal's structure and ground state.", "The gap in r²SCAN+U may be too narrow, but a U on Mo or W can also open a gap in a crystal that is really a metal.", "r²SCAN+U can choose the wrong magnetic order, or give one to a crystal that really has none.", "A U can give moments to a compound with one d electron that really has none, as it does the metal SrVO₃, and VO₂, whose ions really pair.", "With a U, an order of the d orbitals can distort a crystal far more than it really does."], "caution": "The crystal's structure or ground state is in some doubt; see the notes after the results.", "values": {"curie_temperature_K": null}, "structure": {"cell": {"a": 6.294, "b": 6.541, "c": 9.042}, "sites": [["K", "2a", 0, 0, 0], ["Mo", "2c", 0.5, 0.5, 0], ["F", "4i", 0, 0, 0.289], ["F", "8n", 0.294, 0.2918, 0]], "relaxed_in": "r²SCAN+U (U = 2.7 eV on Mo)", "starting_structure": "a guess, made by putting other elements into another crystal's structure, and relaxing or resizing it with learned potentials"}, "ground_state": {"method": "r²SCAN+U", "program": "dft", "energy_above_hull_meV_per_atom": 20, "magnetic_order": "ferromagnetic", "kind_of_order_is_decided_in_this_method": false}, "notes_on_the_results": {"notes": ["They are fitted to E = −Σ J e·e over pairs of unit vectors, so a positive J favours parallel spins. There are 5 couplings, out to 9.1 Å, which take in those of longer bonds. The fit misses the energies by 0.00 meV per spin, where those energies span 0.01 meV per spin. The spins are Mo 1.0 μB, by the orders' net moments.", "No coupling reaches 0.01 meV, so its spins are as good as free, and there are no values.", "The remaining notes are on the crystal's structure and ground state.", "The crystal's relaxation began in space group Fm-3m with 8 atoms in the primitive cell, and didn't keep that symmetry.", "The crystal lies 20 meV per atom above another structure of this formula, one built by analogy with a form of KCrF₆, in space group P-1.", "The magnetic order is undecided, since the lowest states are too close to rank with confidence."]}, "run_times": {"this_property": ["r²SCAN+U single point, 14 runs (spin-polarised): from 8 s (16 atoms, 24 k-points) to 26 s (32 atoms, 12 k-points) on 4 vCPUs, summing to 4.1 min.", "r²SCAN+U single point, 2 runs (32 atoms, 16 k-points, spin-polarised): 14 to 17 s each on 16 vCPUs (Intel Xeon).", "Together these used 25 vCPU-minutes."]}}